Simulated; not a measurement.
{"formula": "Y4As3Se", "space_group": "I4/mmm", "property": "electric field gradients and quadrupole couplings", "method": {"name": "r²SCAN", "program": "dft", "known_error": "In our tests on 74 crystals, 83 quadrupole couplings of various elements lay typically 10% from the measured ones, and within 25% four times in five, though small ones can be far off."}, "notes": ["The gradients are for atoms at rest. Vzz is the tensor's principal value of largest size. A coupling is the size of eQVzz/h, for the isotope's tabulated quadrupole moment Q (Stone, IAEA, INDC(NDS)-0833, 2021). A site's number counts its element's sites in the structure's order."], "caution": "Some of these results are doubtful; see the notes after them.", "structure": {"cell": {"a": 5.805, "c": 11.609}, "sites": [["Y", "4c", 0, 0.5, 0], ["Y", "4e", 0, 0, 0.2453], ["As", "2a", 0, 0, 0], ["As", "4d", 0, 0.5, 0.25], ["Se", "2b", 0, 0, 0.5]], "relaxed_in": "r²SCAN", "starting_structure": "a calculated one from the Alexandria database"}, "values": {"sites": {"Y1": {"Vzz_1e21_V_per_m2": 5.15, "asymmetry": 0.08}, "Y2": {"Vzz_1e21_V_per_m2": 2.66, "asymmetry": 0.0}, "As1": {"Vzz_1e21_V_per_m2": -2.91, "asymmetry": 0.0, "Vzz_axis": "along c (towards a neighbouring Y)", "isotope": "75As", "quadrupole_coupling_size_MHz": 21.9, "highest_NQR_line_MHz": 11.0}, "As2": {"Vzz_1e21_V_per_m2": 0.63, "asymmetry": 0.0, "Vzz_axis": "along c (towards a neighbouring Y)", "isotope": "75As", "quadrupole_coupling_size_MHz": 4.7, "highest_NQR_line_MHz": 2.35}, "Se": {"Vzz_1e21_V_per_m2": 0.35, "asymmetry": 0.0}}}, "ground_state": {"method": "r²SCAN", "program": "dft", "energy_above_hull_meV_per_atom": 1, "magnetic_order": "none"}, "notes_on_the_results": {"notes": ["By Löwdin's projections, As1's p orbital along the axis of Vzz holds 1.37 electrons, and the two across it 1.36 each on average; As2's p orbital along the axis of Vzz holds 1.37 electrons, and the two across it 1.37 each on average. These counts move charge from anions to cations, so they compare only between sites with like neighbours, and to about 0.03 electron. In our tests an imbalance of under 0.2 electron followed the gradient poorly.", "At Y1, Y2 and Se, a coarser mesh of k-points may change the gradient by up to a quarter, or by 0.04 × 10²¹ V/m² where it is small."]}, "run_times": {"this_property": ["r²SCAN single point with electric field gradients (8 atoms, 2,025 k-points): 6 s on 16 vCPUs (AMD EPYC).", "r²SCAN single point with electric field gradients (8 atoms, 972 k-points): 23 s on 4 vCPUs (AMD EPYC).", "r²SCAN single point (8 atoms, 432 k-points): 22 s on 4 vCPUs (AMD EPYC).", "Together these used 4.6 vCPU-minutes."]}}